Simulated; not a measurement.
{"formula": "LaB3O6", "space_group": "P2_1/c", "property": "electronic permittivity and Born charges", "method": {"name": "HSE06 perturbation theory, with the ions held, on the structure from r²SCAN", "program": "dft", "known_error": "In our tests of HSE06 on 19 crystals without moments, the electronic permittivity was typically 2% from the measured one, and at worst 35% too low."}, "notes": ["The indices and the reflectance, at normal incidence, hold well below the gap and above the vibrations, and the polarisability is by Clausius and Mossotti's relation. A single permittivity is a mean over directions, and the single index and the reflectance follow from the mean electronic permittivity. The principal indices are listed lowest first, and the birefringence is their spread.", "Tensors have x along a and y in the plane of a and b, and a Born tensor is that of the atom at its site's listed position, with a row for each direction of the field. An element's sites are numbered in the structure's order.", "The structure's stability wasn't tested in HSE06.", "The remaining notes are on the crystal's structure and ground state.", "The measured crystal that matches it was made under high pressure, and may be only metastable at normal pressure.", "The gap in r²SCAN is typically 20 to 30% too narrow, by our tests."], "values": {"electronic_permittivity": 3.37, "refractive_index": 1.84, "principal_refractive_indices": [1.813, 1.841, 1.852], "birefringence": 0.039, "reflectance_below_the_gap": 0.087, "electronic_polarisability_Å3_per_formula_unit": 9.58, "electronic_permittivity_tensor": [[3.41, 0, 0.02], [0, 3.29, 0], [0.02, 0, 3.41]], "born_charges_e": [{"site": "La", "mean": 4.18, "tensor": [[4.28, 0.06, 0.07], [0.03, 3.86, -0.22], [0.05, -0.21, 4.41]]}, {"site": "B1", "mean": 2.56, "tensor": [[2.55, 0.14, 0.02], [0.03, 2.69, 0.04], [0.04, 0.03, 2.45]]}, {"site": "B2", "mean": 2.48, "tensor": [[2.46, 0.04, -0.01], [0.01, 2.33, -0.02], [0.06, -0.09, 2.66]]}, {"site": "B3", "mean": 2.53, "tensor": [[2.38, 0.06, -0.02], [-0.03, 2.68, -0.23], [-0.03, -0.23, 2.53]]}, {"site": "O1", "mean": -1.87, "tensor": [[-2.09, -0.23, 0.08], [-0.29, -1.22, -0.2], [0.1, -0.18, -2.29]]}, {"site": "O2", "mean": -1.9, "tensor": [[-1.51, -0.1, -0.24], [-0.1, -2.59, 0.03], [-0.27, 0.05, -1.59]]}, {"site": "O3", "mean": -1.95, "tensor": [[-1.63, -0.17, -0.17], [-0.18, -2.58, 0.21], [-0.2, 0.31, -1.65]]}, {"site": "O4", "mean": -2.18, "tensor": [[-2.17, -0.17, 0.24], [-0.16, -2.2, 0.27], [0.31, 0.24, -2.17]]}, {"site": "O5", "mean": -1.95, "tensor": [[-2.13, -0.15, 0.33], [-0.18, -1.74, 0.08], [0.38, 0.09, -1.99]]}, {"site": "O6", "mean": -1.91, "tensor": [[-2.14, -0.11, -0.32], [-0.07, -1.23, -0.13], [-0.43, -0.15, -2.35]]}]}, "measured": ["Measured on LaB3O6 (phase not stated): refractive index 1.791 (at 589 nm, greatest principal value).", "Measured on LaB3O6 (monoclinic, C2/c): refractive index 1.662 (single crystal, at 589 nm, least principal value).", "Measured on LaB3O6 (phase not stated): refractive index 1.769 (at 589 nm, middle principal value)."], "structure": {"cell": {"a": 4.242, "b": 11.734, "c": 7.313, "beta": 91.14}, "sites": [["La", "4e", 0.2194, 0.1241, 0.3815], ["B", "4e", 0.1956, 0.0937, 0.874], ["B", "4e", 0.3112, 0.6218, 0.4274], ["B", "4e", 0.3233, 0.666, 0.7887], ["O", "4e", 0.153, 0.6275, 0.6104], ["O", "4e", 0.2066, 0.524, 0.3191], ["O", "4e", 0.2206, 0.7159, 0.3079], ["O", "4e", 0.2501, 0.5904, 0.9367], ["O", "4e", 0.3329, 0.1679, 0.7367], ["O", "4e", 0.3494, 0.1206, 0.0463]], "relaxed_in": "r²SCAN", "starting_structure": "a measured one from the Crystallography Open Database"}, "ground_state": {"method": "r²SCAN", "program": "dft", "energy_above_hull_meV_per_atom": 2, "magnetic_order": "none"}, "run_times": {"this_property": ["HSE06 single point (40 atoms, 8 k-points): 15 s on 16 vCPUs (AMD EPYC).", "HSE06 DFPT permittivity and Born charges with their ground state (40 atoms, 8 k-points, further k-points of its own for the field's response): 2.3 min on 16 vCPUs (AMD EPYC).", "Together these used 41 vCPU-minutes."]}}